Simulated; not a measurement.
{"formula": "ScFe3Co8Ga4", "space_group": "R-3m", "property": "relaxed structure and formation energy", "method": {"name": "r²SCAN", "program": "dft", "known_error": "On magnetic metals in our tests, it missed measured formation enthalpies by 0.08 eV per atom and volumes by 2% on average. Its competing phases and elements may have used any of our builds. Put on one zero, their energies agreed within 0.13 meV per atom in nine of ten, but about one magnetic run in fifty ended in another state."}, "notes": ["A learned potential took the relaxation's first steps, and DFT finished it. No distortion of lower symmetry was looked for, except any that an order of spins or orbitals brings, so the crystal may be unstable against one.", "The hull is built from a list of measured and predicted phases of these elements, in the same method. Most of those were relaxed by a learned potential and then loosely by DFT, which in a few left the potential's cell as it was.", "In our tests the cohesive energies of 22 transition metals missed by 0.4 eV per atom on average, and a compound carries its elements' errors in proportion.", "The states at the Fermi level are averaged over about 0.1 eV.", "A label such as Fe1 counts that element's sites, in the structure's order.", "Our list of phases has no other structure of this formula, so none was compared.", "The relaxed crystal is itself among the listed phases, one from the Materials Project.", "r²SCAN puts the magnetic metals Cr, Fe and Co too low in energy beside many of their compounds, so one that has been made can seem unstable, most of all where that element is among its competing phases. In our tests, the formation energies of CoSb, Co₂P, Zr₂Co, HfCo₂, FeGe, FeSi and Cr₃Si lay about 0.1 to 0.2 eV per atom above measured ones, but those of Pt's alloys with Cr or Fe (CrPt₃, FePt, FePt₃ and Fe₃Pt) lay about as far below.", "r²SCAN can give a metal moments that are too large, or that the real one lacks, and can choose the wrong order."], "structure": {"cell": {"a": 4.049, "c": 39.923}, "sites": [["Sc", "3a", 0, 0, 0], ["Fe", "3b", 0, 0, 0.5], ["Fe", "6c", 0, 0, 0.2485], ["Co", "6c", 0, 0, 0.0654], ["Co", "6c", 0, 0, 0.1872], ["Co", "6c", 0, 0, 0.3095], ["Co", "6c", 0, 0, 0.4388], ["Ga", "6c", 0, 0, 0.1261], ["Ga", "6c", 0, 0, 0.3768]], "relaxed_in": "r²SCAN", "before_relaxation": {"source": "a calculated one from the Materials Project", "space_group": "R-3m", "cell": {"a": 4.093, "c": 40.08}, "sites": [["Sc", "3a", 0, 0, 0], ["Fe", "3b", 0, 0, 0.5], ["Fe", "6c", 0, 0, 0.2487], ["Co", "6c", 0, 0, 0.0652], ["Co", "6c", 0, 0, 0.1872], ["Co", "6c", 0, 0, 0.3096], ["Co", "6c", 0, 0, 0.4386], ["Ga", "6c", 0, 0, 0.126], ["Ga", "6c", 0, 0, 0.3765]]}}, "values": {"formation_energy_eV_per_atom": -0.254, "energy_above_hull_meV_per_atom": 35, "cohesive_energy_eV_per_atom": 4.45, "band_gap_eV": 0.0, "states_at_fermi_level_per_eV_per_atom": 0.42, "unenhanced_sommerfeld_coefficient_mJ_per_K2_per_mol_of_atoms": 0.99, "density_g_per_cm3": 8.46, "volume_Å3_per_atom": 11.81, "magnetic_order": "ferromagnetic", "kind_of_order_is_decided_in_this_method": true, "net_moment_μB_per_formula_unit": 15.8, "dimensions_of_bonding": 3, "is_polar": false, "nearest_neighbours_Å": {"Co–Ga": 2.42, "Fe–Co": 2.43, "Sc–Co": 2.52}, "neighbours": {"Sc": "8 Co (6 at 2.52 and 2 at 2.61 Å) and 6 Ga at 2.91 Å", "Fe1 and Fe2": "8 Co at 2.43 to 2.48 Å and 6 Ga at 2.84 to 2.86 Å", "Co1": "4 Ga (1 at 2.42 and 3 at 2.50 Å), 3 Fe at 2.46 Å, 1 Sc at 2.61 Å and 6 Co (3 at 2.83 and 3 at 2.87 Å)", "Co2 and Co4": "4 Ga at 2.44 to 2.48 Å, 4 Fe at 2.45 to 2.48 Å and 6 Co at 2.83 to 2.86 Å", "Co3": "1 Fe at 2.43 Å, 4 Ga (3 at 2.46 and 1 at 2.69 Å), 3 Sc at 2.52 Å and 3 Co at 2.87 Å", "Ga1": "8 Co at 2.42 to 2.48 Å and 6 Fe (3 at 2.84 and 3 at 2.86 Å)", "Ga2": "8 Co at 2.46 to 2.69 Å, 3 Fe at 2.86 Å and 3 Sc at 2.91 Å"}, "shortest_distances_of_other_pairs_Å": {"Ga–Ga": 4.0}, "lowest_mixture_of_other_formulas": [{"formula": "Co2FeGa", "space_group": "Fm-3m", "share_of_atoms": 0.417, "formation_energy_eV_per_atom": -0.252, "structure_is_from": "the Materials Project"}, {"formula": "Fe2Co3Ga", "space_group": "P-3m1", "share_of_atoms": 0.25, "formation_energy_eV_per_atom": -0.25, "structure_is_from": "Alexandria"}, {"formula": "Sc3CoGa5", "space_group": "P-62m", "share_of_atoms": 0.188, "formation_energy_eV_per_atom": -0.651, "structure_is_by_analogy": true}, {"formula": "Co", "share_of_atoms": 0.146}], "energy_above_that_mixture_meV_per_atom": 35}, "notes_on_the_results": {"notes": ["The formation energy is relative to hcp Sc (ferromagnetic in r²SCAN, unlike the real metal; the moments lower that metal by about 40 meV per Sc atom), ferromagnetic bcc Fe, ferromagnetic fcc Co (lower in r²SCAN than its usual form) and α-Ga."]}, "run_times": {"relaxation_and_ground_state": ["The learned potential PET-OMat, first guess at the structure, which DFT may not use (16 atoms): 12 s on 4 vCPUs (AMD EPYC).", "r²SCAN single point, 16 runs: from 18 s (16 atoms, 64 k-points, spin-polarised) to 4.8 min (16 atoms, 1,352 k-points, spin-polarised) on 4 vCPUs, summing to 29 min.", "r²SCAN single point, 2 runs (spin-polarised): 97 s (64 atoms, 100 k-points, light settings) and 1.7 min (32 atoms, 676 k-points) on 16 vCPUs.", "r²SCAN relaxation, 2 runs (spin-polarised): 4 s (16 atoms, 256 k-points, 5 steps) and 7 s (32 atoms, 120 k-points, 6 steps) on one H100 GPU.", "r²SCAN relaxation (32 atoms, 121 k-points, spin-polarised, 4 steps): 2.7 min on 4 vCPUs (Intel Xeon Platinum 8375C).", "r²SCAN single point, with its SCF unconverged, 24 runs (spin-polarised, light settings): from 3.2 min (16 atoms, 256 k-points) to 18 min (32 atoms, 169 k-points) on 4 vCPUs, summing to 2.7 h.", "r²SCAN single point, with its SCF unconverged, 3 runs (32 atoms, 150 k-points, spin-polarised, light settings): 3.8 to 8.7 min each on 16 vCPUs, summing to 21 min.", "r²SCAN single point, 18 runs (spin-polarised, light settings): from 57 s (16 atoms, 256 k-points) to 11 min (32 atoms, 169 k-points) on 16 vCPUs, summing to 61 min.", "r²SCAN single point, 5 runs (spin-polarised, light settings): from 73 s (16 atoms, 256 k-points) to 5.3 min (32 atoms, 169 k-points) on 4 vCPUs, summing to 11 min.", "r²SCAN single point, 12 runs (spin-polarised, light settings): from 22 s (16 atoms, 256 k-points) to 6.7 min (32 atoms, 196 k-points) on one H100 GPU, summing to 24 min.", "r²SCAN single point, 3 runs (32 atoms, 150 k-points, spin-polarised, light settings): 4.2 to 4.6 min each on 32 vCPUs (AMD EPYC), summing to 13 min.", "r²SCAN single point with band energies (16 atoms, 1,352 k-points, bands at 111 k-points, spin-polarised): 2.2 min on 4 vCPUs (AMD EPYC).", "Together these used 43 vCPU-hours and 24 min of an H100."]}}